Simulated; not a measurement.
{"material": "amorphous SiO₂/largely crystalline HfO₂ with an oxide layer of Ho, at 10.9×10¹⁴ cations/cm²", "family": "thinner and thicker dipole layers between amorphous silica and largely crystalline hafnia", "design": {"dopant": "Ho", "codopant": null, "share": 50, "cations": 12}, "added_cations_1e14_per_cm2": {"Ho": 10.88}, "method": "Learned potentials made this structure. NEP89 quenched the two films, and PET-MAD relaxed them, and then, with every mass set to 25 u, melted the middle of the stack at 5000 K, held it at 3200 K for 4.5 ps, cooled it to 1400 K in 9 ps and then to 100 K, and relaxed it. r²SCAN in our DFT code at 500 eV (PAW, Γ point, dipole correction) then relaxed it for up to 12 steps, towards 0.12 eV/Å. Atoms tagged 0 stayed where the potentials put them, and those tagged 2 moved as one body. The undoped stacks' and crystalline oxides' values were calculated beforehand in our DFT code, with the same PAW files. A threshold shift is the vacuum step of a blank, which is the same stack with a layer of HfO₂, less this stack's. The learned potential is poor for open 4f shells, so it melted Y in place of Ho, and only the DFT relaxation tells the two apart. There Ho is trivalent, with its 4f electrons held in the core, so their levels are left out of the gap. The blank's layer has as many cations as this one. What HSE06 adds to the blank is taken from a blank with eight. No cell was tested for whether bonds still join the silica to the hafnia.", "check_against_measurements": "At this dose the method failed its check. With La, Al and Y, mean shifts from the blank were 0.37 V off, where predicting no shift gives 0.29, though the three came out in the measured order. From the stack with no layer, which wasn't the check's zero, they were 0.20 V off. The measured values were interpolated or scaled from other doses, and the other elements and quantities are unchecked at this one. No measured shift was compared for Ho.", "limits": "There is no silicon channel, gate metal or fixed charge, and the layer was put at the interface by hand. The potentials have no explicit long-range electrostatics. PET-MAD's energies favour large dipoles more than r²SCAN's do, so it probably exaggerates differences between layers. The slab's free faces can set its gap. The melt's height is fixed by an assumed volume for each oxide, which the added thickness mostly repeats.", "note": "This is one small glass. Its step scatters from glass to glass by 0.6 to 1.2 V, depending on the layer, so only the mean of many is a prediction. A state's shares are as our DFT code divides it among the atoms, and another division would give other shares.", "caution": "Some of these results are doubtful; see the notes after them.", "zero_of_the_shifts": "The blank only adds HfO₂ to HfO₂, which should shift nothing, yet its vacuum step lies 0.41 ± 0.05 V from that of the stack with no layer, for an unknown cause. So the zero of these shifts is unsure by about that much, and those from the blank were mostly more negative than the measured ones.", "threshold_shift_of_all_cells_V": {"mean": -0.715, "standard_error": 0.075, "cells": 128, "mean_from_the_stack_with_no_layer": -0.305}, "r2SCAN": {"vacuum_step_hafnia_less_silica_eV": -0.815, "slab_gap_eV": 3.645, "highest_filled_state_shares": {"O": 0.95, "Si": 0.0, "Hf": 0.02, "Ho": 0.02}, "lowest_empty_state_shares": {"O": 0.57, "Si": 0.41, "Hf": 0.0, "Ho": 0.03}, "threshold_shift_V": -0.637, "largest_force_left_eV_per_angstrom": 0.334, "dopants": {"Ho": {"effective_coordination_number": 5.43, "oxygen_bond_angstrom": 2.267, "share_of_its_oxygens_on_Si": 0.31, "share_of_its_oxygens_on_Hf": 0.64}}, "Si_O_Si_bridges": 42, "oxygens_on_one_Si": 11, "O_O_bonds": 0}, "structure_from_the_learned_potentials": {"cell_angstrom": [10.5, 10.5, 30.0], "elements": "O Si O Si O O Si Si O Si O Si O O O O Si O O O O Si Si O O O Si O O O O O Si O O O O Si O O O O Si O O Si Si Si O O O Si O O Si O O O O O O Si Si O O O O O Si Si Si Si O O O O O Hf O Hf O Hf O O O O Hf O O O Hf O O O Hf Hf O O O O O Hf O O O Hf O O O O O Hf Hf Hf Hf Hf Hf O O Hf O O O O Hf Hf O Hf O O Hf O Hf O O O O Hf Hf Hf O O O O O O O O Ho Ho Ho O O Ho O O Ho O O Ho O O Ho O Ho Ho O O Ho O Ho Ho O O", "tags": "110001111000001110101000011001101010100010010100000011001001111111111100121211121111221212211211111221221222122112122122212212122222111122121211111111111111111111111111111111", "positions_angstrom": [[4.038, 7.829, 13.548], [7.895, 3.642, 13.967], [5.775, 4.204, 5.299], [0.482, 7.724, 5.942], [7.397, 4.171, 7.309], [2.826, 3.892, 9.813], [6.798, 1.131, 10.449], [2.95, 6.624, 13.281], [6.948, 4.239, 12.711], [7.151, 4.893, 5.862], [1.87, 5.605, 8.177], [2.647, 4.184, 8.188], [4.549, 8.046, 6.2], [10.038, 4.964, 7.173], [6.857, 2.354, 9.371], [6.88, 5.381, 10.343], [6.275, 6.715, 9.605], [0.224, 9.252, 5.398], [7.639, 7.655, 9.417], [6.677, 8.81, 7.313], [9.211, 2.935, 13.222], [1.114, 0.074, 5.85], [10.056, 5.0, 5.542], [2.691, 8.866, 8.103], [0.391, 0.531, 7.218], [1.004, 4.544, 11.649], [0.523, 0.402, 10.623], [0.072, 7.45, 7.518], [1.223, 1.496, 5.069], [10.223, 5.864, 9.684], [1.577, 7.508, 12.862], [8.544, 4.627, 5.038], [2.821, 9.602, 9.526], [0.797, 4.043, 5.062], [0.518, 9.492, 11.42], [3.434, 2.932, 5.353], [6.906, 10.184, 9.669], [5.918, 7.465, 6.831], [4.088, 4.281, 7.452], [10.306, 6.548, 5.06], [2.828, 5.676, 14.564], [8.363, 1.619, 7.403], [0.286, 5.98, 8.198], [9.382, 3.486, 10.617], [2.669, 10.062, 5.904], [7.353, 5.599, 11.88], [9.507, 0.617, 8.026], [7.537, 9.067, 8.658], [5.611, 6.534, 8.123], [2.092, 7.518, 5.89], [8.942, 9.605, 8.13], [4.738, 3.371, 6.256], [0.305, 1.54, 11.799], [9.89, 0.91, 9.582], [7.131, 2.637, 7.793], [1.788, 3.089, 7.315], [7.032, 6.999, 12.588], [5.706, 2.26, 7.026], [6.842, 6.506, 5.894], [6.991, 2.471, 14.603], [1.839, 0.358, 9.653], [9.31, 2.317, 11.741], [2.632, 4.26, 11.43], [5.535, 1.028, 11.404], [3.068, 3.018, 12.386], [5.237, 7.422, 10.524], [8.088, 1.313, 11.467], [3.661, 9.358, 10.77], [1.043, 9.053, 12.966], [10.097, 4.904, 10.966], [1.808, 2.898, 5.678], [3.081, 8.616, 6.538], [0.174, 5.017, 19.54], [1.912, 9.06, 24.958], [8.888, 0.175, 21.258], [5.412, 9.058, 24.954], [3.527, 5.643, 19.179], [0.14, 6.537, 20.849], [1.728, 5.03, 17.376], [3.663, 2.661, 24.52], [1.711, 2.699, 20.706], [3.562, 1.44, 20.781], [9.104, 7.778, 20.453], [1.637, 7.86, 20.656], [3.665, 4.13, 23.129], [7.164, 4.129, 23.138], [5.36, 4.554, 19.23], [1.921, 6.617, 24.903], [5.63, 10.232, 13.984], [0.162, 4.133, 23.142], [7.162, 2.656, 24.525], [1.803, 0.012, 16.681], [5.408, 0.73, 21.324], [8.912, 6.616, 24.91], [3.46, 6.853, 20.808], [0.149, 1.49, 20.861], [7.558, 8.081, 15.131], [7.428, 8.774, 17.677], [1.995, 5.42, 21.317], [1.916, 3.809, 24.95], [7.166, 1.404, 22.939], [5.509, 9.236, 18.58], [3.67, 6.658, 22.944], [0.155, 1.407, 22.944], [3.851, 0.405, 19.052], [5.415, 5.247, 23.426], [0.16, 9.379, 23.144], [7.165, 6.657, 22.948], [8.812, 5.39, 21.292], [3.661, 9.378, 23.138], [8.91, 3.808, 24.958], [8.74, 4.233, 19.26], [2.031, 4.144, 19.208], [3.664, 7.909, 24.531], [0.486, 8.713, 16.262], [0.162, 7.912, 24.538], [8.912, 5.248, 23.434], [1.956, 0.165, 21.245], [5.414, 1.364, 24.89], [7.162, 7.909, 24.534], [3.661, 1.403, 22.938], [0.195, 0.494, 19.123], [7.164, 9.376, 23.14], [5.414, 6.614, 24.904], [0.349, 1.456, 17.159], [0.161, 2.66, 24.528], [5.349, 5.745, 21.21], [5.413, 10.492, 23.421], [0.164, 6.659, 22.952], [8.91, 9.06, 24.962], [1.911, 10.496, 23.427], [5.41, 3.806, 24.951], [7.259, 6.877, 20.858], [9.52, 10.43, 16.534], [5.233, 10.409, 16.797], [7.012, 5.813, 19.168], [1.91, 1.368, 24.895], [8.911, 10.496, 23.428], [7.26, 1.465, 20.705], [1.915, 5.249, 23.428], [2.049, 2.468, 17.988], [8.908, 1.365, 24.901], [0.546, 2.599, 15.48], [9.084, 2.668, 20.651], [3.906, 8.352, 19.561], [8.721, 5.299, 17.548], [4.045, 3.108, 19.766], [10.28, 9.008, 13.979], [5.414, 8.736, 12.168], [7.301, 10.076, 15.805], [3.7, 9.667, 15.225], [2.406, 8.077, 16.141], [2.082, 10.18, 13.528], [4.02, 1.922, 17.303], [9.058, 5.67, 11.97], [6.477, 8.514, 20.229], [5.243, 1.833, 13.427], [3.65, 1.6, 14.985], [4.911, 4.148, 17.335], [3.41, 6.142, 16.653], [0.254, 8.453, 18.179], [5.165, 7.496, 17.302], [7.236, 6.771, 16.913], [9.721, 2.973, 17.944], [8.901, 9.524, 19.128], [1.779, 1.929, 13.875], [3.284, 5.664, 11.951], [7.061, 0.399, 19.09], [9.01, 7.126, 13.939], [8.464, 4.91, 14.781], [1.996, 9.479, 19.166], [10.347, 4.704, 16.322], [6.847, 3.232, 19.682], [10.222, 6.907, 15.72]]}, "structure_after_r2SCAN": {"cell_angstrom": [10.5, 10.5, 30.0], "elements": "O Si O Si O O Si Si O Si O Si O O O O Si O O O O Si Si O O O Si O O O O O Si O O O O Si O O O O Si O O Si Si Si O O O Si O O Si O O O O O O Si Si O O O O O Si Si Si Si O O O O O Hf O Hf O Hf O O O O Hf O O O Hf O O O Hf Hf O O O O O Hf O O O Hf O O O O O Hf Hf Hf Hf Hf Hf O O Hf O O O O Hf Hf O Hf O O Hf O Hf O O O O Hf Hf Hf O O O O O O O O Ho Ho Ho O O Ho O O Ho O O Ho O O Ho O Ho Ho O O Ho O Ho Ho O O", "tags": "110001111000001110101000011001101010100010010100000011001001111111111100121211121111221212211211111221221222122112122122212212122222111122121211111111111111111111111111111111", "positions_angstrom": [[3.582, 7.599, 13.696], [7.592, 3.323, 13.742], [5.775, 4.204, 5.299], [0.482, 7.724, 5.942], [7.397, 4.171, 7.309], [2.726, 3.846, 9.792], [6.65, 1.104, 10.347], [2.456, 6.54, 13.152], [6.691, 3.801, 12.396], [7.151, 4.893, 5.862], [1.87, 5.605, 8.177], [2.647, 4.184, 8.188], [4.549, 8.046, 6.2], [10.038, 4.964, 7.173], [6.826, 2.391, 9.352], [6.623, 5.349, 10.232], [6.291, 6.811, 9.585], [0.224, 9.252, 5.398], [7.728, 7.618, 9.35], [6.677, 8.81, 7.313], [8.968, 2.694, 13.072], [1.114, 0.074, 5.85], [10.056, 5.0, 5.542], [2.691, 8.866, 8.103], [0.391, 0.531, 7.218], [0.785, 4.434, 11.617], [0.52, 0.4, 10.543], [0.072, 7.45, 7.518], [1.223, 1.496, 5.069], [10.166, 5.816, 9.662], [1.192, 7.483, 12.64], [8.544, 4.627, 5.038], [2.753, 9.408, 9.627], [0.797, 4.043, 5.062], [0.244, 9.462, 11.209], [3.434, 2.932, 5.353], [6.798, 10.218, 9.508], [5.918, 7.465, 6.831], [4.088, 4.281, 7.452], [10.306, 6.548, 5.06], [2.089, 5.532, 14.325], [8.363, 1.619, 7.403], [0.286, 5.98, 8.198], [9.21, 3.406, 10.508], [2.669, 10.062, 5.904], [7.063, 5.266, 11.778], [9.507, 0.617, 8.026], [7.537, 9.067, 8.658], [5.611, 6.534, 8.123], [2.092, 7.518, 5.89], [8.942, 9.605, 8.13], [4.738, 3.371, 6.256], [0.215, 1.523, 11.71], [9.949, 1.017, 9.511], [7.131, 2.637, 7.793], [1.788, 3.089, 7.315], [6.546, 6.486, 12.662], [5.706, 2.26, 7.026], [6.842, 6.506, 5.894], [6.661, 2.151, 14.377], [1.932, 0.299, 9.738], [9.161, 2.171, 11.567], [2.422, 4.218, 11.373], [5.331, 1.132, 11.206], [2.864, 2.984, 12.321], [5.467, 7.782, 10.486], [7.994, 1.111, 11.307], [3.242, 8.856, 10.968], [0.673, 9.026, 12.764], [9.897, 4.826, 10.898], [1.808, 2.898, 5.678], [3.081, 8.616, 6.538], [-0.544, 5.269, 19.063], [1.182, 9.286, 24.505], [8.166, 0.39, 20.814], [4.682, 9.284, 24.501], [2.848, 5.873, 18.732], [-0.562, 6.778, 20.381], [1.075, 5.186, 17.001], [2.932, 2.886, 24.067], [0.988, 2.911, 20.302], [2.845, 1.662, 20.344], [8.392, 8.009, 20.066], [0.959, 8.078, 20.254], [2.935, 4.356, 22.676], [6.434, 4.355, 22.685], [4.674, 4.788, 18.815], [1.19, 6.843, 24.449], [4.979, 10.234, 13.746], [-0.569, 4.359, 22.688], [6.431, 2.882, 24.071], [1.168, 0.103, 16.382], [4.691, 0.938, 20.873], [8.181, 6.842, 24.456], [2.759, 7.06, 20.37], [-0.571, 1.708, 20.429], [6.86, 8.316, 14.501], [6.81, 8.971, 17.217], [1.282, 5.626, 20.846], [1.185, 4.035, 24.497], [6.436, 1.63, 22.485], [4.839, 9.488, 18.188], [2.94, 6.884, 22.49], [-0.576, 1.633, 22.49], [3.184, 0.596, 18.642], [4.684, 5.473, 22.973], [-0.571, 9.604, 22.691], [6.435, 6.882, 22.494], [8.083, 5.609, 20.814], [2.93, 9.604, 22.684], [8.18, 4.033, 24.505], [8.032, 4.435, 18.855], [1.347, 4.353, 18.814], [2.933, 8.135, 24.077], [-0.208, 8.867, 15.961], [-0.568, 8.137, 24.084], [8.182, 5.474, 22.98], [1.244, 0.376, 20.795], [4.683, 1.59, 24.437], [6.432, 8.134, 24.081], [2.931, 1.629, 22.485], [-0.507, 0.657, 18.729], [6.434, 9.602, 22.686], [4.683, 6.84, 24.45], [-0.254, 1.619, 16.82], [-0.57, 2.886, 24.075], [4.64, 5.967, 20.772], [4.683, 10.718, 22.968], [-0.566, 6.885, 22.499], [8.18, 9.285, 24.509], [1.18, 10.721, 22.974], [4.679, 4.032, 24.497], [6.551, 7.109, 20.418], [8.912, 10.587, 16.127], [4.68, 10.686, 16.47], [6.235, 6.138, 18.694], [1.18, 1.594, 24.441], [8.18, 10.722, 22.974], [6.552, 1.681, 20.27], [1.185, 5.475, 22.975], [1.434, 2.607, 17.656], [8.178, 1.591, 24.448], [0.043, 2.776, 15.218], [8.362, 2.875, 20.231], [3.242, 8.562, 19.149], [7.875, 5.38, 17.103], [3.358, 3.339, 19.37], [9.828, 8.961, 13.669], [5.202, 8.348, 12.538], [6.686, 10.337, 15.425], [3.133, 9.696, 15.098], [1.665, 8.14, 15.8], [1.646, 10.177, 13.38], [3.433, 2.139, 16.962], [8.759, 5.549, 11.844], [5.863, 8.783, 19.778], [4.762, 1.81, 13.159], [3.158, 1.671, 14.79], [4.227, 4.368, 16.926], [2.753, 6.278, 16.287], [-0.436, 8.616, 17.88], [4.464, 7.857, 16.757], [6.554, 7.024, 16.47], [9.115, 3.158, 17.591], [8.204, 9.719, 18.747], [1.344, 2.004, 13.743], [3.023, 5.666, 11.841], [6.399, 0.635, 18.642], [8.489, 7.182, 13.646], [8.045, 4.682, 14.452], [1.314, 9.687, 18.799], [9.664, 4.808, 16.05], [6.142, 3.462, 19.255], [9.322, 7.067, 15.55]]}, "notes_on_the_results": {"known_limit": "Where our DFT code holds a lanthanide's 4f shell in the core, it uses pslibrary's PAW files with an added f projector. That projector was set by agreement with VASP, so a repeat in VASP isn't wholly independent. "}, "run_times": ["melt and quench of 2 cells with the learned potential PET-MAD, 64 runs (174 atoms): 2,765 to 5,926 s each on 4 vCPUs (AMD EPYC, Intel Xeon).", "r²SCAN relaxation in our DFT code, 128 runs (174 atoms): 174 to 1,104 s each on 16 vCPUs (AMD EPYC, Intel Xeon).", "HSE06 single point in our DFT code, 4 runs (174 atoms): 585 to 1,023 s each on 16 vCPUs (AMD EPYC, Intel Xeon)."]}